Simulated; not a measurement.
{"formula": "Li2MgPuSe4", "space_group": "P2/m", "property": "magnetic ordering temperature, exchange couplings and magnons", "method": {"name": "r²SCAN fit to collinear orders' energies, with a classical Monte Carlo", "program": "The DFT code and UppASD 6.0.2", "known_error": "Our tests had too few crystals with such spins to give its error."}, "notes": ["These values belong to the calculated collinear order, which may well not be the real one, and another order would have others.", "The couplings are from the energies of collinear orders, with the relaxed crystal held. 20 runs were made, in cells of up to 32 atoms. The k-meshes have 36 to 60 points.", "The Curie–Weiss temperature is much rougher than an ordering temperature, and can have the wrong sign where couplings compete.", "With the same couplings, quantum spins S would have mean-field and Curie–Weiss temperatures (S + 1)/S times as large as these classical ones.", "The remaining notes are on the crystal's structure and ground state.", "A partly filled 5f shell has several states in r²SCAN, and a calculation can end in one that is up to 0.1 eV per atom above the lowest, with another gap and another ranking of the magnetic orders.", "r²SCAN puts the filled 5f levels of plutonium too high and the empty ones too low, so the real gap may be much wider than r²SCAN's.", "r²SCAN can choose the wrong magnetic order, or give one to a crystal that really has none."], "caution": "Some of these results are doubtful; see the notes after them.", "structure": {"cell": {"a": 6.788, "b": 4.038, "c": 6.818, "beta": 109.07}, "sites": [["Li", "1a", 0, 0, 0], ["Li", "1e", 0.5, 0.5, 0], ["Mg", "1f", 0, 0.5, 0.5], ["Pu", "1g", 0.5, 0, 0.5], ["Se", "2m", 0.2419, 0, 0.7426], ["Se", "2n", 0.2472, 0.5, 0.2488]], "relaxed_in": "r²SCAN", "starting_structure": "a calculated one from the Alexandria database"}, "values": {"neel_temperature_K": null}, "ground_state": {"method": "r²SCAN", "program": "dft", "energy_above_hull_meV_per_atom": 24, "magnetic_order": "antiferromagnetic"}, "notes_on_the_results": {"notes": ["The fit is too poor for any of the figures below to be given as a value. Such a misfit comes from couplings of more than two spins, from orbitals that are filled differently in different orders, or from longer couplings than could be fitted.", "They are fitted to E = −Σ J e·e over pairs of unit vectors, so a positive J favours parallel spins. There are 7 couplings, out to 8.1 Å, which take in those of longer bonds. Of the couplings, 6 are too small to tell from none, and taken as none. The fit misses the energies by 23 meV per spin, where those energies span 100 meV per spin. The spins are Pu 4.0 μB, by the orders' net moments. Spin–orbit coupling is left out, and the functional describes the f moments of Pu badly, so what follows may be far from the truth.", "The chief couplings in meV, each with the first atom's number of such neighbours and how their spins lie: Pu–Pu +3.85 (4 at 7.92 Å, opposed).", "All of one atom's couplings add up to: Pu −15.4 meV. In such a sum each counts as positive where it favours this order. In the model, parallel spins lie 15 meV per spin below this order, with the structure held.", "Cooled in UppASD, the model ends in a spiral or canted state, 15 meV per spin below this order. In that state the Pu–Pu pairs at 7.92 Å that are opposed in this order have a mean cosine of +1.00. The gain is under twice what the fit misses its own energies by, so it doesn't show which state is really lower.", "In a classical Monte Carlo (UppASD) the cooled state orders at 28 K, against 60 K in mean field. That state isn't the collinear order that was calculated. In one direction its order has next to no stiffness, since its layers or chains are hardly coupled or since couplings cancel, and a lone layer or chain of such spins never quite orders. So the Monte Carlo's figure is only an estimate: the temperature at which the order spreads across the finite sample that was simulated, or across one of its layers. Whether and where the real crystal orders would depend on its anisotropy and on quantum fluctuations, which are left out. The Curie–Weiss temperature is +60 K for these classical spins.", "The remaining notes are on the crystal's structure and ground state.", "The ground state's moments on plutonium are the spins alone, without the orbital moments that spin–orbit coupling brings. The real moments on plutonium, and their order, may be quite different, or they may vanish."]}, "run_times": {"this_property": ["r²SCAN single point, 20 runs (spin-polarised): from 20 s (16 atoms, 60 k-points) to 5.0 min (32 atoms, 36 k-points) on 16 vCPUs, summing to 25 min.", "UppASD, classical Heisenberg Monte Carlo temperature scan with the model's ground state (2 spins and 4 couplings per cell, supercells of some thousands of spins): 51 s on 16 vCPUs (AMD EPYC).", "Together these used 6.9 vCPU-hours."]}}